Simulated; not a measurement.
{"series": "Core levels after adsorption of ammonia and the primary amines, RNH2, on amorphous Si₃N₄ with 4.3 NH₂ and 4.3 NH per nm²", "what_changes": "the group R", "about": "These values are gathered from the members' own records, and the series may have further members that aren't given here. A pair of members is compared in the methods that have both. The methods disagree on it if two put it in opposite orders, each by more than any stated margin, and it's otherwise too close to tell if one is within that margin. Signs are counted likewise. A percentage is null where the mean size is within the margin. Agreement between methods doesn't show that they're right.", "quantities": [{"quantity": "N 1s binding energy from the clean face's vacuum level, in eV", "methods_and_checks": ["Plane-wave PAW DFT in VASP 6.6.1, as the difference of total energies with and without a core hole, corrected on a surface for the hole's periodic images. Each functional takes the same structure, which r²SCAN+rVV10 in our DFT code relaxed, mostly from a learned potential's proposal. Each element's binding energies are tied to one measured line, so the functionals' agreement on their size shows little, and it's their changes between members that test them. The runs have a frozen core, and on our test molecules r²SCAN's 2p shifts of Al, Si, P and S were on average 6 to 7% larger than all-electron PySCF's, by up to 0.6 eV, and some metals' were off by as large a share or more. A small shift whose initial- and final-state parts nearly cancel can be off by a larger one. A member with unlike atoms of an element gives the sort that its note names. Unless the quantity names an element, that atom can be of another element from one member to the next, as the one that binds comes first. Outside metals each face has its own zero, its vacuum level, so a change of binding energy between faces includes that of their potentials, and spectra wouldn't show it as it stands. Members can differ in their site and coverage, and their own records have the known errors."], "members": [{"member": "NH3", "note": "1s of N in NH3, bonded to 3 H, and to Si of the surface; its sort is unchecked against measurements", "r²SCAN": 404.62, "HSE06": 404.67, "PBEsol": 404.52}, {"member": "BuNH2", "note": "1s of N in BuNH2, bonded to 2 H and C, and to Si of the surface; its sort is unchecked against measurements", "r²SCAN": 405.44, "HSE06": 405.53, "PBEsol": 405.37}, {"member": "aniline", "note": "1s of N in aniline (which has no bond to the surface), bonded to 2 H and C; its sort is unchecked against measurements", "r²SCAN": 402.83, "HSE06": 402.84, "PBEsol": 402.82}], "agreement": {"margin": 0.1, "all methods": {"on_each_member's_sign": {"agree": 3, "disagree": 0}, "on_each_pair's_order": {"agree": 3, "disagree": 0}}, "HSE06 against r²SCAN": {"on_each_member's_sign": {"agree": 3, "disagree": 0}, "on_each_pair's_order": {"agree": 3, "disagree": 0}, "mean_difference": 0.05, "mean_absolute_difference_as_percent_of_the_mean_size": 0.0, "mean_absolute_difference_in_changes_between_members_as_percent_of_their_mean_size": 3.1}, "PBEsol against r²SCAN": {"on_each_member's_sign": {"agree": 3, "disagree": 0}, "on_each_pair's_order": {"agree": 3, "disagree": 0}, "mean_difference": -0.06, "mean_absolute_difference_as_percent_of_the_mean_size": 0.0, "mean_absolute_difference_in_changes_between_members_as_percent_of_their_mean_size": 3.4}}}, {"quantity": "shift of the named atom's line from the free molecule's, in eV", "methods_and_checks": ["Plane-wave PAW DFT in VASP 6.6.1, as the difference of total energies with and without a core hole, corrected on a surface for the hole's periodic images. Each functional takes the same structure, which r²SCAN+rVV10 in our DFT code relaxed, mostly from a learned potential's proposal. Each element's binding energies are tied to one measured line, so the functionals' agreement on their size shows little, and it's their changes between members that test them. The runs have a frozen core, and on our test molecules r²SCAN's 2p shifts of Al, Si, P and S were on average 6 to 7% larger than all-electron PySCF's, by up to 0.6 eV, and some metals' were off by as large a share or more. A small shift whose initial- and final-state parts nearly cancel can be off by a larger one. A member with unlike atoms of an element gives the sort that its note names. Unless the quantity names an element, that atom can be of another element from one member to the next, as the one that binds comes first. Outside metals each face has its own zero, its vacuum level, so a change of binding energy between faces includes that of their potentials, and spectra wouldn't show it as it stands. Members can differ in their site and coverage, and their own records have the known errors."], "members": [{"member": "NH3", "note": "1s of N in NH3, bonded to 3 H, and to Si of the surface; counted from free NH3's N bonded to 3 H; its sort is unchecked against measurements", "r²SCAN": -0.9, "HSE06": -0.85, "PBEsol": -1.0}, {"member": "BuNH2", "note": "1s of N in BuNH2, bonded to 2 H and C, and to Si of the surface; counted from free BuNH2's N bonded to 2 H and C; its sort is unchecked against measurements", "r²SCAN": 0.69, "HSE06": 0.74, "PBEsol": 0.57}, {"member": "aniline", "note": "1s of N in aniline (which has no bond to the surface), bonded to 2 H and C; counted from free aniline's N bonded to 2 H and C; its sort is unchecked against measurements", "r²SCAN": -2.45, "HSE06": -2.43, "PBEsol": -2.49}], "agreement": {"margin": 0.1, "all methods": {"on_each_member's_sign": {"agree": 3, "disagree": 0}, "on_each_pair's_order": {"agree": 3, "disagree": 0}}, "HSE06 against r²SCAN": {"on_each_member's_sign": {"agree": 3, "disagree": 0}, "on_each_pair's_order": {"agree": 3, "disagree": 0}, "mean_difference": 0.04, "mean_absolute_difference_as_percent_of_the_mean_size": 3.0, "mean_absolute_difference_in_changes_between_members_as_percent_of_their_mean_size": 1.0}, "PBEsol against r²SCAN": {"on_each_member's_sign": {"agree": 3, "disagree": 0}, "on_each_pair's_order": {"agree": 3, "disagree": 0}, "mean_difference": -0.0867, "mean_absolute_difference_as_percent_of_the_mean_size": 6.4, "mean_absolute_difference_in_changes_between_members_as_percent_of_their_mean_size": 2.5}}}, {"quantity": "shift from the substrate's own line, of a surface atom that the species has changed, in eV", "methods_and_checks": ["Plane-wave PAW DFT in VASP 6.6.1, as the difference of total energies with and without a core hole, corrected on a surface for the hole's periodic images. Each functional takes the same structure, which r²SCAN+rVV10 in our DFT code relaxed, mostly from a learned potential's proposal. Each element's binding energies are tied to one measured line, so the functionals' agreement on their size shows little, and it's their changes between members that test them. The runs have a frozen core, and on our test molecules r²SCAN's 2p shifts of Al, Si, P and S were on average 6 to 7% larger than all-electron PySCF's, by up to 0.6 eV, and some metals' were off by as large a share or more. A small shift whose initial- and final-state parts nearly cancel can be off by a larger one. A member with unlike atoms of an element gives the sort that its note names. Unless the quantity names an element, that atom can be of another element from one member to the next, as the one that binds comes first. Outside metals each face has its own zero, its vacuum level, so a change of binding energy between faces includes that of their potentials, and spectra wouldn't show it as it stands. Members can differ in their site and coverage, and their own records have the known errors."], "members": [{"member": "NH3", "note": "2p3/2 of surface Si bonded to 4 N, and to N of the species; its sort is unchecked against measurements", "r²SCAN": 0.27, "HSE06": 0.28, "PBEsol": 0.27}, {"member": "BuNH2", "note": "2p3/2 of surface Si bonded to 3 N, and to N of the species; its sort is unchecked against measurements", "r²SCAN": 1.11, "HSE06": 1.16, "PBEsol": 1.06}], "agreement": {"margin": 0.1, "all methods": {"on_each_member's_sign": {"agree": 2, "disagree": 0}, "on_each_pair's_order": {"agree": 1, "disagree": 0}}, "HSE06 against r²SCAN": {"on_each_member's_sign": {"agree": 2, "disagree": 0}, "on_each_pair's_order": {"agree": 1, "disagree": 0}, "mean_difference": 0.03, "mean_absolute_difference_as_percent_of_the_mean_size": 4.3, "mean_absolute_difference_in_changes_between_members_as_percent_of_their_mean_size": 4.8}, "PBEsol against r²SCAN": {"on_each_member's_sign": {"agree": 2, "disagree": 0}, "on_each_pair's_order": {"agree": 1, "disagree": 0}, "mean_difference": -0.025, "mean_absolute_difference_as_percent_of_the_mean_size": 3.6, "mean_absolute_difference_in_changes_between_members_as_percent_of_their_mean_size": 6.0}}}, {"quantity": "C 1s binding energy from the clean face's vacuum level, in eV", "methods_and_checks": ["Plane-wave PAW DFT in VASP 6.6.1, as the difference of total energies with and without a core hole, corrected on a surface for the hole's periodic images. Each functional takes the same structure, which r²SCAN+rVV10 in our DFT code relaxed, mostly from a learned potential's proposal. Each element's binding energies are tied to one measured line, so the functionals' agreement on their size shows little, and it's their changes between members that test them. The runs have a frozen core, and on our test molecules r²SCAN's 2p shifts of Al, Si, P and S were on average 6 to 7% larger than all-electron PySCF's, by up to 0.6 eV, and some metals' were off by as large a share or more. A small shift whose initial- and final-state parts nearly cancel can be off by a larger one. A member with unlike atoms of an element gives the sort that its note names. Unless the quantity names an element, that atom can be of another element from one member to the next, as the one that binds comes first. Outside metals each face has its own zero, its vacuum level, so a change of binding energy between faces includes that of their potentials, and spectra wouldn't show it as it stands. Members can differ in their site and coverage, and their own records have the known errors."], "members": [{"member": "BuNH2", "note": "1s of C in BuNH2, bonded to 2 H, N and C; its sort is unchecked against measurements", "r²SCAN": 291.03, "HSE06": 291.1, "PBEsol": 290.95}, {"member": "aniline", "note": "1s of C in aniline (which has no bond to the surface), bonded to N and 2 C; its sort is unchecked against measurements", "r²SCAN": 289.89, "HSE06": 289.99, "PBEsol": 289.91}], "agreement": {"margin": 0.1, "all methods": {"on_each_member's_sign": {"agree": 2, "disagree": 0}, "on_each_pair's_order": {"agree": 1, "disagree": 0}}, "HSE06 against r²SCAN": {"on_each_member's_sign": {"agree": 2, "disagree": 0}, "on_each_pair's_order": {"agree": 1, "disagree": 0}, "mean_difference": 0.085, "mean_absolute_difference_as_percent_of_the_mean_size": 0.0, "mean_absolute_difference_in_changes_between_members_as_percent_of_their_mean_size": 2.6}, "PBEsol against r²SCAN": {"on_each_member's_sign": {"agree": 2, "disagree": 0}, "on_each_pair's_order": {"agree": 1, "disagree": 0}, "mean_difference": -0.03, "mean_absolute_difference_as_percent_of_the_mean_size": 0.0, "mean_absolute_difference_in_changes_between_members_as_percent_of_their_mean_size": 8.8}}}]}